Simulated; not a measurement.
{"formula": "ScZr2Ir3", "space_group": "P4/mmm", "property": "plasma frequency and Fermi velocity", "method": {"name": "r²SCAN", "program": "The DFT code and BoltzTraP2 26.3.1", "known_error": "In our tests on 28 metals, its plasma frequencies missed the measured ones by 13% in the median and were mostly too high, most of all in the magnets Fe and FeSn, at 1.7 and 2.6 times the measured."}, "notes": ["BoltzTraP2 interpolated the bands from 192 irreducible k-points. The sums over the Fermi surface are at 300 K, without spin–orbit coupling. The plasma frequency is Drude's, unscreened. All electrons are taken to have one mean free path λ, which isn't calculated. Correlations that make electrons heavier are left out."], "structure": {"cell": {"a": 3.351, "c": 9.343}, "sites": [["Sc", "1a", 0, 0, 0], ["Zr", "2g", 0, 0, 0.3302], ["Ir", "1d", 0.5, 0.5, 0.5], ["Ir", "2h", 0.5, 0.5, 0.167]], "relaxed_in": "r²SCAN", "starting_structure": "a calculated one from the Alexandria database"}, "values": {"plasma_frequency_eV": 6.03, "rms_fermi_velocity_1e5_m_per_s": 6.39, "resistivity_times_mean_free_path_1e-16_ohm_m2": 8.95, "lowest_plasma_frequency_eV": 3.96, "highest_plasma_frequency_eV": 6.83, "resistivity_times_mean_free_path_along_best_axis_1e-16_ohm_m2": 6.96, "resistivity_times_mean_free_path_along_worst_axis_1e-16_ohm_m2": 20.8}, "ground_state": {"method": "r²SCAN", "program": "dft", "energy_above_hull_meV_per_atom": 76, "magnetic_order": "none"}, "notes_on_the_results": {"notes": ["The plasma frequency is 6.83 eV in the ab plane and 3.96 along c, with a root mean square of 6.03. On their own k-mesh, these sums have 0.60 states per eV and atom at the Fermi level.", "The resistivity times λ is 6.96 × 10⁻¹⁶ Ω m² in the ab plane and 20.8 along c, with a harmonic mean of 8.95."]}, "run_times": {"this_property": ["r²SCAN single point with band energies, 3 runs (6 atoms, 432 k-points): from 10 s (bands at 84 k-points) to 22 s (bands at 320 k-points) on 4 vCPUs (AMD EPYC), summing to 48 s.", "BoltzTraP2, band interpolation and Boltzmann transport, 2 runs (6 atoms, 7 bands): 17 s (84 irreducible k-points) and 17 s (192 irreducible k-points) on 4 vCPUs (AMD EPYC).", "Together these used 5.5 vCPU-minutes."]}}